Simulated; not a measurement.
{"formula": "CuMg2O3", "space_group": "C2/m", "property": "band gap and magnetic moments under pressure", "method": {"name": "r²SCAN, from cells of slightly less and more volume with the shape and atoms relaxed, at 0 K", "program": "dft", "known_error": "In our tests of r²SCAN on nine mostly stiff crystals without moments, the gap's dE/d ln V was on average 1.0 eV from the measured one and its dE/dP 7 meV per GPa, though a soft crystal's error per GPa can be many times that, and those tests say nothing of a magnet's slopes."}, "notes": ["The remaining notes are on the crystal's structure and ground state.", "r²SCAN can choose the wrong magnetic order, or give one to a crystal that really has none."], "caution": "The crystal's structure or ground state is in some doubt; see the notes after the results.", "values": {"gap_slope_with_pressure_meV_per_GPa": -19.2, "gap_slope_with_log_volume_eV": 2.7, "least_direct_gap_slope_with_log_volume_eV": 2.91, "log_moment_slope_with_log_volume": -0.12, "hydrostatic_bulk_modulus_GPa": 140}, "structure": {"cell": {"a": 9.27, "b": 4.115, "c": 3.043, "beta": 102.52}, "sites": [["Cu", "2a", 0, 0, 0], ["Mg", "4i", 0.3323, 0, 0.3323], ["O", "2b", 0, 0.5, 0], ["O", "4i", 0.1732, 0, 0.7184]], "relaxed_in": "r²SCAN", "starting_structure": "a calculated one from the Open Quantum Materials Database"}, "ground_state": {"method": "r²SCAN", "program": "dft", "energy_above_hull_meV_per_atom": 60, "band_gap_eV": 1.03, "magnetic_order": "antiferromagnetic"}, "notes_on_the_results": {"notes": ["With 2% less and more volume (steps of 0.02 in ln V), and the shape and atoms relaxed, in the same magnetic order, the pressure changes by +3.02 and −2.58 GPa, which is a bulk modulus of 140 GPa. Each 1% of volume changes a by 0.26%, b by 0.16% and c by 0.45%, and the angles too.", "The r²SCAN gap changes by −55 meV when squeezed and by +52 meV when stretched, so dE/d ln V is 2.70 eV and dE/dP is −19.2 meV per GPa.", "The least direct gap changes by −59 meV when squeezed and by +57 meV when stretched, so its dE/d ln V is 2.91 eV and its dE/dP is −20.8 meV per GPa.", "The integral of the spin density's size, which is 0.14 μB per atom, changes by +0.21% when squeezed and by −0.26% when stretched, so d ln m/d ln V is −0.12.", "The remaining notes are on the crystal's structure and ground state.", "The crystal's relaxation began in space group Immm with 6 atoms in the primitive cell, and didn't keep that symmetry.", "Against the structure on which the magnetic orders were first compared, the lowest one's relaxation strains the crystal by up to 7.3% and shifts atoms by up to 0.14 Å.", "Without a U, the gap in r²SCAN of a compound with moments on an open d shell can be several times too narrow."]}, "run_times": {"this_property": ["r²SCAN relaxation in a fixed cell, 11 runs (24 atoms, 175 k-points, spin-polarised): from 31 s (2 steps) to 62 s (4 steps) on 16 vCPUs (AMD EPYC), summing to 8.2 min.", "r²SCAN single point with band energies, 3 runs (24 atoms, 175 k-points, bands at 80 k-points, spin-polarised): 30 to 33 s each on 16 vCPUs (AMD EPYC), summing to 93 s.", "Together these used 2.6 vCPU-hours."]}}